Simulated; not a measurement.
{"formula": "CrPt6Al", "space_group": "P4/mmm", "property": "Bader charges", "method": {"name": "r²SCAN, with Bader's analysis of the density", "program": "our DFT code", "known_error": "In our tests on over 100 crystals, our DFT code's and VASP's mean charges of an element differed by 0.01 e in the median, and by about 0.3 e at most, in perchlorates, where our DFT code's match a calculation with all the electrons."}, "notes": ["Sites are numbered by element in the order of the structure's list, and are given only where an element's atoms differ by 0.05 e or more.", "A Bader charge is not an oxidation state: in a salt it's usually smaller, and in an alloy it also counts how the atoms share the space.", "Our own script averages the atoms' charges, and gives any maximum of the density on a bond between two like atoms of a non-metal or metalloid to those atoms.", "Electrons between the atoms, as in an electride, count as an atom's unless the density has a maximum there.", "The values leave out spin–orbit coupling.", "The remaining notes are on the crystal's structure and ground state.", "r²SCAN puts the magnetic metals Cr, Fe and Co too low in energy beside many of their compounds, so one that has been made can seem unstable, most of all where that element is among its competing phases.", "r²SCAN can give a metal moments that are too large, or that the real one lacks, and can choose the wrong order."], "structure": {"cell": {"a": 3.897, "c": 7.786}, "sites": [["Cr", "1a", 0, 0, 0], ["Pt", "1c", 0.5, 0.5, 0], ["Pt", "1d", 0.5, 0.5, 0.5], ["Pt", "4i", 0, 0.5, 0.2518], ["Al", "1b", 0, 0, 0.5]], "relaxed_in": "r²SCAN", "starting_structure": "a calculated one, made by putting other elements into a structure from the Materials Project or the Crystallography Open Database and relaxing it with the learned potential PET-OMat"}, "values": {"mean_charges_e": {"Cr": 1.18, "Pt": -0.56, "Al": 2.18}, "charges_of_unlike_sites_e": {"Pt1": -0.41, "Pt2": -0.69, "Pt3": -0.56}, "mean_basin_volumes_Å3": {"Cr": 9.5, "Pt": 17.3, "Al": 5.1}}, "ground_state": {"method": "r²SCAN", "program": "our DFT code", "energy_above_hull_meV_per_atom": 17, "magnetic_order": "ferromagnetic"}, "run_times": {"this_property": ["Our DFT code, r²SCAN single point with Bader charges (8 atoms, 1,024 k-points, spin-polarised): 27 s on 16 vCPUs (AMD EPYC)."]}}